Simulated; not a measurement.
{"formula": "CdZn3Se4", "space_group": "Amm2", "property": "point defect", "of": {"defect": "Zn vacancy", "site": ["Zn", "2a", 0, 0, 0.4969]}, "method": {"name": "HSE06 supercell at one k-point, with the atoms held where r²SCAN+rVV10 left them after a search in PBEsol, and corrected for its size", "program": "VASP 6.6.1, with our DFT code for the band gap and the permittivities, and pydefect 0.10.1 for the correction", "known_error": "This sort of defect wasn't checked systematically, but donors' levels deeper than 0.1 eV were 0.3 eV from measured ones on average, and anion vacancies' 0.5 eV; it binds localised holes less deeply than our study in r²SCAN, by up to 2 eV in the widest gaps."}, "notes": ["Charges from +2 to −2 were calculated, in a supercell of 48 atoms whose images lie 10.8 Å apart. There, at one mean-value k-point, away from Γ, VASP relaxed 25 defect structures with PBEsol, and then, with r²SCAN+rVV10, the best at each charge that the defect held. A relaxation stops, often at its first step in the second functional, once it is predicted to gain under 4 meV more in the first or 8 meV in the second, and that gain is counted. One that runs out of steps may have up to 50 meV left. The size correction (after Kumagai and Oba) uses a static permittivity of 9.6 to 9.7 by axis. Of two sites it is on the one that is lowest at a charge of −2, by 0.01 eV in PBEsol. Its other charges were started only there, and on another site its levels may differ.", "The remaining notes are on the crystal's structure and ground state.", "The gap in r²SCAN+rVV10 is typically 20 to 30% too narrow, by our tests."], "caution": "Some of these results are doubtful; see the notes after them.", "values": {"host_band_gap_eV": 2.03, "stable_charges": [2, 0, -2], "further_charges_may_be_stable": true, "transition_levels": [{"charges": "+2/0", "above_valence_band_eV": 0.29, "below_conduction_band_eV": 1.74}, {"charges": "0/-2", "above_valence_band_eV": 0.57, "below_conduction_band_eV": 1.46}]}, "structure": {"cell": {"a": 4.057, "b": 8.147, "c": 11.548}, "sites": [["Cd", "2a", 0, 0, 0], ["Zn", "2a", 0, 0, 0.4969], ["Zn", "4e", 0.5, 0.2486, 0.2477], ["Se", "2b", 0.5, 0, 0.3722], ["Se", "2b", 0.5, 0, 0.8606], ["Se", "4d", 0, 0.2381, 0.6284]], "relaxed_in": "r²SCAN+rVV10", "starting_structure": "a calculated one from the Materials Project"}, "ground_state": {"method": "r²SCAN+rVV10", "program": "our DFT code", "energy_above_hull_meV_per_atom": 19, "magnetic_order": "none"}, "notes_on_the_results": {"notes": ["VASP then ran HSE06 on four of the defect's structures and on the perfect cell, with the atoms held. Those are the states that were stable in r²SCAN or might become so, and the hybrid hasn't tested any other charge. The valence-band top is the perfect cell's highest level, moved by r²SCAN's step from its k-point to the true top, and the gap of 2.0 eV is HSE06's by our DFT code.", "As the Fermi level rises through the gap, the defect's charge goes from +2 to 0, then −2. (+2/0) lies 0.29 eV above the valence-band top and 1.74 eV below the conduction-band bottom. It takes more than one electron at once, and there the charge +1 lies at most 0.29 eV higher (which is what a free hole adds to the charge of 0), so the size of any negative U isn't known. (0/−2) lies 0.57 eV above the valence-band top and 1.46 eV below the conduction-band bottom. It takes more than one electron at once, but there the charge −1 lies 0.05 eV higher, so near that a negative U isn't shown.", "Counting from the valence-band top, the study from r²SCAN+rVV10's energies, in the same gap, has (+2/−1) unsettled at 0.16 eV; (−1/−2) at 0.76 eV. That study's energy at a charge of −1 isn't plain r²SCAN's, whose self-interaction tends to spread a carrier. The trapped hole's energy is taken from its orbital, as calculated in the same structure without that carrier.", "At a charge of −2, its 4 nearest Se (at first 2.48 Å away) move about 0.1 Å inwards. At a charge of 0, its 4 nearest Se (at first 2.48 Å away) move by 0.1 to 0.5 Å inwards, and two Se have formed a bond of 2.44 Å. At a charge of +2, one Se atom nearby moves 3.0 Å, into the empty site, and then has 3 Se at 2.58 to 2.61 Å.", "With self-interaction taken out, the study in r²SCAN traps a hole 0.76 eV from the valence-band top, at a charge of −1. Methods can differ by half an eV or more on such a carrier, even on one structure.", "At a charge of 0 or above, the vacancy's holes can bond the anions around it in many ways. So further starting structures brought those anions together, or moved one towards the empty site. The most promising new structures, if any, were also relaxed in r²SCAN+rVV10, and count where it finds them clearly lower. A still lower one isn't ruled out. That near the valence-band top, and at so high a charge, (+2/0) may not lie in the gap at all, given the error of the correction for the cell's size.", "At a charge of +2 it has in effect become Se on Zn's site beside a vacancy of Se. No barrier to that change was calculated, so a plain vacancy may persist, with other levels. Only the nearest neighbours are listed, so longer bonds may be left out.", "The remaining notes are on the crystal's structure and ground state.", "Another structure of this formula, one from the Materials Project in space group P-43m, lies 6 meV per atom below the crystal."]}, "run_times": {"this_property": ["Our DFT code, r²SCAN single point, 2 runs (8 atoms): 9 s (54 k-points) and 20 s (224 k-points) on 4 vCPUs (AMD EPYC).", "Our DFT code, r²SCAN single point with band energies, 2 runs (8 atoms, 54 k-points): 8 s (bands at 4 k-points) and 14 s (bands at 76 k-points) on 4 vCPUs (AMD EPYC).", "Our DFT code, HSE06 single point (8 atoms, 54 k-points): 24 s on 16 vCPUs (AMD EPYC).", "Our DFT code, r²SCAN single point with band energies (8 atoms, 96 k-points, bands at 4 k-points): 11 s on 4 vCPUs (Intel Xeon).", "Our DFT code, r²SCAN DFPT Γ-point phonons, permittivity and Born charges with their ground state (8 atoms, 80 k-points, 539-point k-mesh for the density and further k-points of its own for the field's response): 2.6 min on 16 vCPUs (Intel Xeon).", "pydefect, finite-size charge corrections, 31 runs: 1 to 3 s each on 4 vCPUs, summing to 68 s.", "Its runs, timed or not, include those on the perfect crystal, and the semilocal search for the defect's structures."]}}